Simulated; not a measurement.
{"formula": "ScMn2", "space_group": "P6_3/mmc", "property": "relaxed structure and ground state", "method": {"name": "PBE+D3", "program": "dft", "in_general": "The crystal is relaxed with density functional theory in a plane-wave PAW code, using PBE+D3, with spin. That is PBE, a GGA functional, with the D3(BJ) correction for dispersion forces. DFT starts from a learned potential's guess (PET-MAD or PET-OMat) where that lies near the starting structure, and from the starting structure too where the guess goes far. A few collinear magnetic orders are tried wherever a moment survives, and the relaxation keeps the starting symmetry unless such an order lowers it. All this is at 0 K, for perfectly ordered crystals, without zero-point energy, spin–orbit coupling or a Hubbard U."}, "values": {"volume_Å3_per_atom": 13.57, "density_g_per_cm3": 6.32, "formation_energy_eV_per_atom": -0.202, "band_gap_eV": 0.0, "magnetic_order": "antiferromagnetic", "net_spin_moment_μB_per_formula_unit": 0.0, "largest_atomic_spin_moment_μB": 1.34}, "structure": {"cell": {"a": 4.83, "c": 8.058}, "sites": [["Sc", "4f", "1/3", "2/3", 0.0636], ["Mn", "2a", 0, 0, 0], ["Mn", "6h", 0.829, 0.658, 0.25]], "relaxed_in": "PBE+D3", "starting_structure": "a calculated one from the Materials Project", "before_relaxation": {"space_group": "P6_3/mmc", "cell": {"a": 5.342, "c": 8.235}, "sites": [["Sc", "4f", "1/3", "2/3", 0.0659], ["Mn", "2a", 0, 0, 0], ["Mn", "6h", 0.829, 0.658, 0.25]]}}, "notes_on_the_results": {"notes": ["Relaxed ScMn₂: space group P6_3/mmc, 12 atoms in the primitive cell, 13.57 Å³ per atom, 6.32 g/cm³", "Neighbours: Sc has 12 Mn (9 at 2.84 and 3 at 2.87 Å) and 4 Sc (3 at 2.97 and 1 at 3.00 Å). Mn1 has 6 Mn at 2.47 Å and 6 Sc at 2.84 Å [icosahedron]. Mn2 has 6 Mn (2 at 2.35, 2 at 2.47 and 2 at 2.48 Å) and 6 Sc (4 at 2.84 and 2 at 2.87 Å) [icosahedron].", "DFT ends in this structure both from the starting structure and from a learned potential's guess.", "Formation energy: −0.202 eV per atom, from hcp Sc (space group P6_3/mmc) and antiferromagnetic γ-Mn (space group I4/mmm, not its usual form).", "Magnetism: antiferromagnetic, with no net moment. Spins are opposed in all of the Mn1–Mn1 pairs at 4.03 Å and in 2/3 at 4.83 Å. The spins form alternating (102) layers, 2.9 Å apart. The moments within atomic spheres, whose radii are about 0.4 of each atom's shortest bond and so grow with it, are Mn1 ±1.34 μB.", "This is the lowest state found from 22 collinear starts. On the structure relaxed from parallel spins, rougher runs with fewer k-points give the states these energies in meV per magnetic atom, by the share of Mn1–Mn1 pairs that are opposed: this order (all at 3.98 Å and 2/3 at 4.84 Å), −13.0; all at 3.98 Å and none at 4.84 Å (1.0 μB on Mn), −6.9; no moments, 0. With each relaxed and with the full k-points, this state lies 18.1 meV per magnetic atom below the state without moments. The atoms that count as magnetic here are 1/4 of the Mn.", "Band gap (PBE+D3): none, so it is a metal. The density of states at the Fermi level, averaged over about 0.1 eV, is 1.03 per eV per atom."]}, "run_times": {"this_calculation": ["PBE+D3 single point, 15 runs: from 5 s (12 atoms, 320 k-points, light settings) to 56 s (24 atoms, 192 k-points, spin-polarised, light settings) on 4 vCPUs (AMD EPYC), summing to 3.8 min.", "PBE+D3 single point, 8 runs (spin-polarised): from 14 s (12 atoms, 245 k-points, light settings) to 48 s (24 atoms, 160 k-points, light settings) on 16 vCPUs (AMD EPYC), summing to 3.5 min.", "PBE+D3 relaxation, 5 runs (12 atoms): from 7 s (144 k-points, 3 steps) to 25 s (100 k-points, spin-polarised, 11 steps) on 4 vCPUs (AMD EPYC), summing to 76 s.", "PBE+D3 relaxation, 8 runs: from 11 s (12 atoms, 320 k-points, spin-polarised, 7 steps) to 71 s (24 atoms, 90 k-points, spin-polarised, 11 steps) on 16 vCPUs (AMD EPYC), summing to 5.3 min.", "PBE+D3 single point, 5 runs (12 atoms, spin-polarised): from 23 s to 1.9 min (both of those: 245 k-points, light settings) on 4 vCPUs (AMD EPYC), summing to 5.6 min.", "PBE+D3 single point, 5 runs (spin-polarised, light settings): from 31 s (12 atoms, 240 k-points) to 2.7 min (24 atoms, 120 k-points) on 16 vCPUs (AMD EPYC), summing to 6.5 min.", "PBE+D3 single point with band energies (24 atoms, 350 k-points, bands at 145 k-points, spin-polarised): 70 s on 16 vCPUs (AMD EPYC).", "s-dftd3, D3 dispersion energies at several volumes (12 atoms): 1 s on 4 vCPUs (AMD EPYC).", "Together these used 5.1 vCPU-hours."]}}